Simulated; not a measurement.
{"formula": "CuAuGa4", "space_group": "P4/mmm", "property": "electric field gradients and quadrupole couplings", "method": {"name": "r²SCAN", "program": "dft", "known_error": "These runs use's own PAW data, which differ from the ground state's."}, "notes": ["The gradients are for atoms at rest. Vzz is the tensor's principal value of largest size. A coupling is the size of eQVzz/h, for the isotope's tabulated quadrupole moment Q (Stone, IAEA, INDC(NDS)-0833, 2021).", "Spin–orbit coupling is left out, which can move the gradients at and beside Au. In our tests it moved some heavy elements' by next to nothing, and Bi's in Bi₂Se₃ by over half."], "caution": "Some of these results are doubtful; see the notes after them.", "structure": {"cell": {"a": 4.139, "c": 6.059}, "sites": [["Cu", "1a", 0, 0, 0], ["Au", "1d", 0.5, 0.5, 0.5], ["Ga", "4i", 0, 0.5, 0.2288]], "relaxed_in": "r²SCAN", "starting_structure": "a calculated one from the Alexandria database"}, "values": {"sites": {"Cu": {"Vzz_1e21_V_per_m2": null}, "Au": {"Vzz_1e21_V_per_m2": -7.64, "asymmetry": 0.0, "Vzz_axis": "along c", "isotope": "197Au", "quadrupole_coupling_size_MHz": 101, "highest_NQR_line_MHz": 50.5}, "Ga": {"Vzz_1e21_V_per_m2": 2.29, "asymmetry": 0.58, "isotope": "69Ga", "quadrupole_coupling_size_MHz": 9.45, "highest_NQR_line_MHz": 4.98}}}, "ground_state": {"method": "r²SCAN", "program": "dft", "energy_above_hull_meV_per_atom": 2, "magnetic_order": "none"}, "notes_on_the_results": {"notes": ["In 10²¹ V/m², Vzz comes out as +0.37 (asymmetry 0.00) at Cu. That isn't given as a value, since it changes much with the k-points.", "By Löwdin's projections in the DFT code, Au's d orbitals hold 9.50 electrons, and dxy + dx²−y² − (dxz + dyz)/2 − dz² is +0.04, with z along the axis of Vzz. These counts move charge from anions to cations, so they compare only between sites with like neighbours, and to about 0.03 electron. A positive imbalance makes Vzz more positive, but uneven p orbitals, which aren't counted, often outweigh it.", "The gradient at Au is less sure than the known error says. Those of linear gold(I) were 11 to 38% too small, and those of square-planar gold(III) up to 1.9 mm/s off, most of all where the measured one is near zero.", "At Ga, a coarser mesh of k-points may change the gradient by up to a quarter, or by 0.04 × 10²¹ V/m² where it is small."]}, "run_times": {"this_property": ["r²SCAN single point with electric field gradients (6 atoms, 3,600 k-points): 37 s on 4 vCPUs (Intel Xeon).", "r²SCAN single point with electric field gradients on a coarser k-mesh as a check (6 atoms, 1,694 k-points): 35 s on 4 vCPUs (Intel Xeon).", "r²SCAN single point (6 atoms, 864 k-points): 18 s on 4 vCPUs (AMD EPYC).", "Together these used 6.0 vCPU-minutes."]}}